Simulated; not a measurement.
{"series": "Responses to fields and strains: HfO2 with 1 Sr on cation sites and 1 anion vacancy, in a cell of 32 formula units, as a (111) film", "what_changes": "the strain", "about": "These values are gathered from the members' own records, and the series may have further members that aren't given here. A pair of members is compared in the methods that have both. The methods disagree on it if two put it in opposite orders, each by more than any stated margin, and it's otherwise too close to tell if one is within that margin. Signs are counted likewise. A percentage is null where the mean size is within the margin. Agreement between methods doesn't show that they're right.", "quantities": [{"quantity": "the polar phase's static permittivity normal to the film", "methods_and_checks": ["DFT, for one domain at 0 K, from structures that the learned potential PET-MAD proposed. Each functional has its own relaxations. Against measurements, the static permittivity of stress-free cells in r²SCAN+rVV10 had errors of −31 to +145% (8 values) in HfO2 and its alloys and −11 to +27% (6 values) in ZrO2 and its alloys."], "members": [{"member": "-3%", "r²SCAN+rVV10": 22.2, "r²SCAN": 23.1, "PBEsol": 23.7, "LDA": 22.3}, {"member": "-2%", "r²SCAN+rVV10": 21.7, "r²SCAN": 22.6, "PBEsol": 23.2, "LDA": 21.9}, {"member": "-1%", "r²SCAN+rVV10": 21.5, "r²SCAN": 22.3, "PBEsol": 22.9, "LDA": 21.6}, {"member": "0%", "r²SCAN+rVV10": 21.4, "r²SCAN": 22.1, "PBEsol": 22.7, "LDA": 21.5}, {"member": "1%", "r²SCAN+rVV10": 21.4, "r²SCAN": 22.2, "PBEsol": 22.8, "LDA": 21.6}, {"member": "2%", "r²SCAN+rVV10": 21.8, "r²SCAN": 22.7, "PBEsol": 23.3, "LDA": 22.1}, {"member": "3%", "r²SCAN+rVV10": 23.5, "r²SCAN": 25.0, "PBEsol": 25.2, "LDA": 25.6}], "agreement": {"margin": 0.2, "all methods": {"on_each_member's_sign": {"agree": 7, "disagree": 0}, "on_each_pair's_order": {"agree": 15, "disagree": 0, "too_close_to_tell": 6}}, "r²SCAN against r²SCAN+rVV10": {"on_each_member's_sign": {"agree": 7, "disagree": 0}, "on_each_pair's_order": {"agree": 16, "disagree": 0, "too_close_to_tell": 5}, "mean_difference": 0.929, "mean_absolute_difference_as_percent_of_the_mean_size": 4.2, "mean_absolute_difference_in_changes_between_members_as_percent_of_their_mean_size": 32.9}, "PBEsol against r²SCAN+rVV10": {"on_each_member's_sign": {"agree": 7, "disagree": 0}, "on_each_pair's_order": {"agree": 16, "disagree": 0, "too_close_to_tell": 5}, "mean_difference": 1.47, "mean_absolute_difference_as_percent_of_the_mean_size": 6.7, "mean_absolute_difference_in_changes_between_members_as_percent_of_their_mean_size": 18.3}, "LDA against r²SCAN+rVV10": {"on_each_member's_sign": {"agree": 7, "disagree": 0}, "on_each_pair's_order": {"agree": 15, "disagree": 0, "too_close_to_tell": 6}, "mean_difference": 0.443, "mean_absolute_difference_as_percent_of_the_mean_size": 2.0, "mean_absolute_difference_in_changes_between_members_as_percent_of_their_mean_size": 79.3}}}, {"quantity": "the polar phase's e33, in C/m²", "methods_and_checks": ["DFT, for one domain at 0 K, from structures that the learned potential PET-MAD proposed. Each functional has its own relaxations. Signs are for an axis along the polarisation, as counted from the fluorite structure. This quantity wasn't checked against measurements in HfO2 or ZrO2."], "members": [{"member": "-3%", "r²SCAN+rVV10": -2.26, "r²SCAN": -1.96, "PBEsol": -2.17, "LDA": -2.52}, {"member": "-2%", "r²SCAN+rVV10": -1.85, "r²SCAN": -1.61, "PBEsol": -1.75, "LDA": -2.02}, {"member": "-1%", "r²SCAN+rVV10": -1.57, "r²SCAN": -1.39, "PBEsol": -1.49, "LDA": -1.69}, {"member": "0%", "r²SCAN+rVV10": -1.4, "r²SCAN": -1.27, "PBEsol": -1.32, "LDA": -1.47}, {"member": "1%", "r²SCAN+rVV10": -1.32, "r²SCAN": -1.26, "PBEsol": -1.24, "LDA": -1.33}, {"member": "2%", "r²SCAN+rVV10": -1.37, "r²SCAN": -1.47, "PBEsol": -1.3, "LDA": -1.28}, {"member": "3%", "r²SCAN+rVV10": -1.76, "r²SCAN": -2.96, "PBEsol": -1.72, "LDA": -1.36}], "agreement": {"margin": 0.015, "all methods": {"on_each_member's_sign": {"agree": 7, "disagree": 0}, "on_each_pair's_order": {"agree": 13, "disagree": 7, "too_close_to_tell": 1}}, "r²SCAN against r²SCAN+rVV10": {"on_each_member's_sign": {"agree": 7, "disagree": 0}, "on_each_pair's_order": {"agree": 16, "disagree": 4, "too_close_to_tell": 1}, "mean_difference": -0.0557, "mean_absolute_difference_as_percent_of_the_mean_size": 19.2, "mean_absolute_difference_in_changes_between_members_as_percent_of_their_mean_size": 128.0}, "PBEsol against r²SCAN+rVV10": {"on_each_member's_sign": {"agree": 7, "disagree": 0}, "on_each_pair's_order": {"agree": 21, "disagree": 0}, "mean_difference": 0.0771, "mean_absolute_difference_as_percent_of_the_mean_size": 4.7, "mean_absolute_difference_in_changes_between_members_as_percent_of_their_mean_size": 5.3}, "LDA against r²SCAN+rVV10": {"on_each_member's_sign": {"agree": 7, "disagree": 0}, "on_each_pair's_order": {"agree": 18, "disagree": 3}, "mean_difference": -0.02, "mean_absolute_difference_as_percent_of_the_mean_size": 9.7, "mean_absolute_difference_in_changes_between_members_as_percent_of_their_mean_size": 63.0}}}, {"quantity": "the polar phase's d33 with its plane clamped, in pm/V", "methods_and_checks": ["DFT, for one domain at 0 K, from structures that the learned potential PET-MAD proposed. Each functional has its own relaxations. Signs are for an axis along the polarisation, as counted from the fluorite structure. This quantity wasn't checked against measurements in HfO2 or ZrO2."], "members": [{"member": "-3%", "r²SCAN+rVV10": -4.12, "r²SCAN": -4.69, "PBEsol": -4.47, "LDA": -3.97}, {"member": "-2%", "r²SCAN+rVV10": -3.32, "r²SCAN": -3.69, "PBEsol": -3.49, "LDA": -3.08}, {"member": "-1%", "r²SCAN+rVV10": -2.75, "r²SCAN": -3.05, "PBEsol": -2.81, "LDA": -2.44}, {"member": "0%", "r²SCAN+rVV10": -2.27, "r²SCAN": -2.57, "PBEsol": -2.26, "LDA": -1.88}, {"member": "1%", "r²SCAN+rVV10": -1.81, "r²SCAN": -2.17, "PBEsol": -1.73, "LDA": -1.31}, {"member": "2%", "r²SCAN+rVV10": -1.23, "r²SCAN": -1.79, "PBEsol": -1.06, "LDA": -0.46}, {"member": "3%", "r²SCAN+rVV10": 0.36, "r²SCAN": -2.58, "PBEsol": 0.79, "LDA": 4.31}], "agreement": {"margin": 0.05, "all methods": {"on_each_member's_sign": {"agree": 6, "disagree": 1}, "on_each_pair's_order": {"agree": 18, "disagree": 2, "too_close_to_tell": 1}}, "r²SCAN against r²SCAN+rVV10": {"on_each_member's_sign": {"agree": 6, "disagree": 1}, "on_each_pair's_order": {"agree": 18, "disagree": 2, "too_close_to_tell": 1}, "mean_difference": -0.771, "mean_absolute_difference_as_percent_of_the_mean_size": 34.0, "mean_absolute_difference_in_changes_between_members_as_percent_of_their_mean_size": 46.7}, "PBEsol against r²SCAN+rVV10": {"on_each_member's_sign": {"agree": 7, "disagree": 0}, "on_each_pair's_order": {"agree": 21, "disagree": 0}, "mean_difference": 0.0157, "mean_absolute_difference_as_percent_of_the_mean_size": 8.0, "mean_absolute_difference_in_changes_between_members_as_percent_of_their_mean_size": 17.0}, "LDA against r²SCAN+rVV10": {"on_each_member's_sign": {"agree": 7, "disagree": 0}, "on_each_pair's_order": {"agree": 21, "disagree": 0}, "mean_difference": 0.901, "mean_absolute_difference_as_percent_of_the_mean_size": 39.8, "mean_absolute_difference_in_changes_between_members_as_percent_of_their_mean_size": 68.2}}}, {"quantity": "the tetragonal phase's static permittivity normal to the film, with its fourfold axis at about 55° to the film's normal", "methods_and_checks": ["DFT, for one domain at 0 K, from structures that the learned potential PET-MAD proposed. Each functional has its own relaxations. Against measurements, the static permittivity of stress-free cells in r²SCAN+rVV10 had errors of −31 to +145% (8 values) in HfO2 and its alloys and −11 to +27% (6 values) in ZrO2 and its alloys."], "members": [{"member": "-3%", "note": "In every method the tetragonal cell has distorted with the cell's own period, and only 4 to 11% of the Hf and Zr that could have eight bonds keep them. That can halve its permittivity.", "r²SCAN+rVV10": 19.4, "r²SCAN": 19.6, "PBEsol": 19.7, "LDA": 20.0}, {"member": "1%", "note": "In every method the tetragonal cell has distorted with the cell's own period, and only 18 to 26% of the Hf and Zr that could have eight bonds keep them. That can halve its permittivity.", "r²SCAN+rVV10": 23.5, "r²SCAN": 24.1, "PBEsol": 24.6, "LDA": 23.7}, {"member": "2%", "note": "In every method the tetragonal cell has distorted with the cell's own period, and only 29 to 33% of the Hf and Zr that could have eight bonds keep them. That can halve its permittivity.", "r²SCAN+rVV10": 26.5, "r²SCAN": 31.8, "PBEsol": 27.2, "LDA": 24.9}, {"member": "3%", "note": "In every method the tetragonal cell has distorted with the cell's own period, and only 7 to 15% of the Hf and Zr that could have eight bonds keep them. That can halve its permittivity.", "r²SCAN+rVV10": 21.2, "r²SCAN": 21.6, "PBEsol": 22.4, "LDA": 21.6}], "agreement": {"margin": 0.2, "all methods": {"on_each_member's_sign": {"agree": 4, "disagree": 0}, "on_each_pair's_order": {"agree": 6, "disagree": 0}}, "r²SCAN against r²SCAN+rVV10": {"on_each_member's_sign": {"agree": 4, "disagree": 0}, "on_each_pair's_order": {"agree": 6, "disagree": 0}, "mean_difference": 1.63, "mean_absolute_difference_as_percent_of_the_mean_size": 7.2, "mean_absolute_difference_in_changes_between_members_as_percent_of_their_mean_size": 65.7}, "PBEsol against r²SCAN+rVV10": {"on_each_member's_sign": {"agree": 4, "disagree": 0}, "on_each_pair's_order": {"agree": 6, "disagree": 0}, "mean_difference": 0.825, "mean_absolute_difference_as_percent_of_the_mean_size": 3.6, "mean_absolute_difference_in_changes_between_members_as_percent_of_their_mean_size": 13.1}, "LDA against r²SCAN+rVV10": {"on_each_member's_sign": {"agree": 4, "disagree": 0}, "on_each_pair's_order": {"agree": 6, "disagree": 0}, "mean_difference": -0.1, "mean_absolute_difference_as_percent_of_the_mean_size": 3.1, "mean_absolute_difference_in_changes_between_members_as_percent_of_their_mean_size": 28.8}}}, {"quantity": "the monoclinic phase's static permittivity normal to the film, with its long axis (when stress-free) at about 55° to the film's normal, its twofold axis at about 55° to the film's normal and the normal within its acute angle", "methods_and_checks": ["DFT, for one domain at 0 K, from structures that the learned potential PET-MAD proposed. Each functional has its own relaxations. Against measurements, the static permittivity of stress-free cells in r²SCAN+rVV10 had errors of −31 to +145% (8 values) in HfO2 and its alloys and −11 to +27% (6 values) in ZrO2 and its alloys."], "members": [{"member": "-2%", "note": "In every method the monoclinic cell lies 34 to 44% of the way from the pure phase to the tetragonal phase, so its permittivity can be far from an undistorted one's.", "r²SCAN+rVV10": 21.9, "r²SCAN": 20.9, "PBEsol": 22.0, "LDA": 23.0}, {"member": "-1%", "note": "In every method the monoclinic cell lies 25 to 32% of the way from the pure phase to the polar phase or the tetragonal phase, so its permittivity can be far from an undistorted one's.", "r²SCAN+rVV10": 20.5, "r²SCAN": 20.5, "PBEsol": 21.2, "LDA": 20.8}, {"member": "0%", "note": "In every method the monoclinic cell lies 25 to 28% of the way from the pure phase to the polar phase, so its permittivity can be far from an undistorted one's.", "r²SCAN+rVV10": 20.5, "r²SCAN": 20.6, "PBEsol": 21.2, "LDA": 20.5}], "agreement": {"margin": 0.2, "all methods": {"on_each_member's_sign": {"agree": 3, "disagree": 0}, "on_each_pair's_order": {"agree": 2, "disagree": 0, "too_close_to_tell": 1}}, "r²SCAN against r²SCAN+rVV10": {"on_each_member's_sign": {"agree": 3, "disagree": 0}, "on_each_pair's_order": {"agree": 2, "disagree": 0, "too_close_to_tell": 1}, "mean_difference": -0.3, "mean_absolute_difference_as_percent_of_the_mean_size": 1.7, "mean_absolute_difference_in_changes_between_members_as_percent_of_their_mean_size": 78.6}, "PBEsol against r²SCAN+rVV10": {"on_each_member's_sign": {"agree": 3, "disagree": 0}, "on_each_pair's_order": {"agree": 2, "disagree": 0, "too_close_to_tell": 1}, "mean_difference": 0.5, "mean_absolute_difference_as_percent_of_the_mean_size": 2.4, "mean_absolute_difference_in_changes_between_members_as_percent_of_their_mean_size": 42.9}, "LDA against r²SCAN+rVV10": {"on_each_member's_sign": {"agree": 3, "disagree": 0}, "on_each_pair's_order": {"agree": 2, "disagree": 0, "too_close_to_tell": 1}, "mean_difference": 0.467, "mean_absolute_difference_as_percent_of_the_mean_size": 2.2, "mean_absolute_difference_in_changes_between_members_as_percent_of_their_mean_size": 78.6}}}, {"quantity": "the monoclinic phase's static permittivity normal to the film, with its long axis (when stress-free) at about 55° to the film's normal, its twofold axis at about 55° to the film's normal and the normal within its obtuse angle", "methods_and_checks": ["DFT, for one domain at 0 K, from structures that the learned potential PET-MAD proposed. Each functional has its own relaxations. Against measurements, the static permittivity of stress-free cells in r²SCAN+rVV10 had errors of −31 to +145% (8 values) in HfO2 and its alloys and −11 to +27% (6 values) in ZrO2 and its alloys."], "members": [{"member": "1%", "r²SCAN+rVV10": 20.2, "r²SCAN": 20.6, "PBEsol": 21.0, "LDA": 19.9}, {"member": "2%", "r²SCAN+rVV10": 19.5, "r²SCAN": 19.9, "PBEsol": 20.4, "LDA": 19.4}, {"member": "3%", "r²SCAN+rVV10": 19.1, "r²SCAN": 19.5, "PBEsol": 20.0, "LDA": 19.0}], "agreement": {"margin": 0.2, "all methods": {"on_each_member's_sign": {"agree": 3, "disagree": 0}, "on_each_pair's_order": {"agree": 3, "disagree": 0}}, "r²SCAN against r²SCAN+rVV10": {"on_each_member's_sign": {"agree": 3, "disagree": 0}, "on_each_pair's_order": {"agree": 3, "disagree": 0}, "mean_difference": 0.4, "mean_absolute_difference_as_percent_of_the_mean_size": 2.0, "mean_absolute_difference_in_changes_between_members_as_percent_of_their_mean_size": 0.0}, "PBEsol against r²SCAN+rVV10": {"on_each_member's_sign": {"agree": 3, "disagree": 0}, "on_each_pair's_order": {"agree": 3, "disagree": 0}, "mean_difference": 0.867, "mean_absolute_difference_as_percent_of_the_mean_size": 4.4, "mean_absolute_difference_in_changes_between_members_as_percent_of_their_mean_size": 9.1}, "LDA against r²SCAN+rVV10": {"on_each_member's_sign": {"agree": 3, "disagree": 0}, "on_each_pair's_order": {"agree": 3, "disagree": 0}, "mean_difference": -0.167, "mean_absolute_difference_as_percent_of_the_mean_size": 0.9, "mean_absolute_difference_in_changes_between_members_as_percent_of_their_mean_size": 18.2}}}]}